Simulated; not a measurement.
{"material": "amorphous Ta₀.₆Mg₀.₄O₁.₉ on Si", "family": "amorphous insulators on silicon, germanium and other cubic channels", "design": {"channel": "Si", "host": "Ta", "guest": "Mg", "share": 0.4, "nitrogen": 0}, "what": "one cell of amorphous Ta₀.₆Mg₀.₄O₁.₉", "formula": "Mg15Ta22O70", "method": "Quenched from the melt with the learned potential PET-MAD, which also gave the vibrations, and relaxed with its cell in r²SCAN (our DFT code). The gap with vibrations is from one snapshot, so its difference from the gap at rest is noisy. A gap is at Γ. It passes over one filled level for every 20 anions, and up to as many empty ones that are spread over fewer than ten atoms. The optical permittivity is from r²SCAN in VASP.", "check_against_measurements": {"summary": "This method failed its check, against internal photoemission from one group on 12 channels and photoemission from seven groups on silicon. Between channels, a change in the insulator's conduction edge over the channel's valence edge was 0.68 eV off (root mean square), where 0.5 was allowed and predicting no change gives 0.70. A change of insulator was 0.69 eV off for electrons, against 0.64, and 0.87 for holes, against 0.92. Without silica, both were about twice as far off as predicting no change. Against internal photoemission, the conduction edges of insulators other than silica lay 0.5 eV too low on silicon, on average, and 0.5 eV too high on germanium. Barriers for holes were 0.7 eV too high on average, and Al₂O₃'s and HfO₂'s on silicon 0.9 to 2.3 eV too high. Nine of the alloy channels weren't compared, SiGe among them. The channel's gap, which the barrier for electrons subtracts, is unchecked, as are the density, the permittivity and the bonds.", "properties": {}}, "caveats": ["By our own rule, a cell is partly crystallised if its cations' strongest Bragg peak is over half a perfect crystal's. Glassy ones have 0.15 to 0.4 of it, and some lie between.", "The hybrid's gaps of these glasses can miss those of real films by about 2 eV either way. Silica's is 9.9 eV against a measured 8.9 (Afanas'ev and Stesmans, 2000)."], "quench_ps": 14.4, "partly_crystallised": false, "density_g_cm3": 6.372, "optical_permittivity_zz": 3.637, "gap_ev": {"r2scan": 3.776, "hse06": 4.845, "dielectric_dependent_pbe0": 5.847, "dielectric_dependent_pbe0_with_vibrations": 5.533}, "cations": {"Mg": {"anions_around": 4.933, "median_bond_angstrom": 2.05}, "Ta": {"anions_around": 5.773, "median_bond_angstrom": 1.975}}, "largest_force_left_ev_angstrom": 0.039, "structure_from_learned_potential": {"lattice_angstrom": [[11.244, 0.0, 0.0], [0.0, 11.244, 0.0], [0.0, 0.0, 11.244]], "sites_fractional": [["O", 0.9048, 0.0591, 0.4415], ["O", 0.0769, 0.2899, 0.0564], ["O", 0.6305, 0.6817, 0.8811], ["O", 0.8604, 0.4144, 0.6428], ["O", 0.2051, 0.5428, 0.2196], ["O", 0.8029, 0.57, 0.2293], ["Ta", 0.1647, 0.3766, 0.2027], ["Ta", 0.0004, 0.457, 0.9827], ["Ta", 0.842, 0.3132, 0.7802], ["O", 0.7093, 0.185, 0.0061], ["Ta", 0.9411, 0.9467, 0.9777], ["O", 0.1731, 0.7263, 0.0818], ["O", 0.2291, 0.1845, 0.7725], ["Ta", 0.1296, 0.1213, 0.0983], ["Ta", 0.5104, 0.401, 0.7493], ["O", 0.2712, 0.7395, 0.8509], ["Mg", 0.587, 0.0564, 0.959], ["O", 0.1591, 0.9539, 0.1336], ["O", 0.9919, 0.4317, 0.8066], ["O", 0.7096, 0.9787, 0.588], ["Mg", 0.8616, 0.2249, 0.0799], ["Mg", 0.8042, 0.7502, 0.2174], ["Ta", 0.0622, 0.9841, 0.5005], ["O", 0.055, 0.3897, 0.3573], ["O", 0.0047, 0.4665, 0.161], ["O", 0.1668, 0.5122, 0.9505], ["Ta", 0.7021, 0.4261, 0.2492], ["O", 0.47, 0.2285, 0.7228], ["O", 0.6344, 0.7674, 0.1655], ["O", 0.1548, 0.1979, 0.2489], ["Mg", 0.8656, 0.7303, 0.4967], ["O", 0.6797, 0.0119, 0.2685], ["O", 0.9776, 0.8482, 0.554], ["O", 0.7815, 0.8339, 0.3817], ["Ta", 0.7568, 0.9957, 0.4241], ["O", 0.0904, 0.0459, 0.9245], ["Mg", 0.579, 0.6286, 0.035], ["O", 0.1376, 0.4012, 0.6024], ["O", 0.6174, 0.0538, 0.7838], ["Mg", 0.1401, 0.2765, 0.4623], ["O", 0.2844, 0.1258, 0.0397], ["O", 0.0668, 0.6443, 0.7321], ["O", 0.7804, 0.1706, 0.6966], ["Ta", 0.9466, 0.5203, 0.3292], ["Ta", 0.3706, 0.0725, 0.4445], ["Mg", 0.7119, 0.4735, 0.5514], ["Mg", 0.3361, 0.9512, 0.0485], ["O", 0.952, 0.0793, 0.0901], ["O", 0.6758, 0.342, 0.8282], ["O", 0.4761, 0.0588, 0.5718], ["Ta", 0.7676, 0.9783, 0.7528], ["O", 0.6606, 0.4788, 0.0897], ["Ta", 0.136, 0.6843, 0.9215], ["Ta", 0.0203, 0.5044, 0.6491], ["O", 0.4697, 0.9259, 0.3674], ["O", 0.9298, 0.8419, 0.1109], ["O", 0.2256, 0.9841, 0.4504], ["O", 0.7784, 0.9618, 0.9357], ["O", 0.2872, 0.3715, 0.346], ["O", 0.5151, 0.7902, 0.6819], ["O", 0.1373, 0.9524, 0.6737], ["O", 0.9629, 0.6122, 0.97], ["Ta", 0.6427, 0.6983, 0.7187], ["Mg", 0.3727, 0.1431, 0.861], ["O", 0.6587, 0.1492, 0.4547], ["O", 0.7466, 0.6449, 0.5838], ["O", 0.9775, 0.5788, 0.4972], ["O", 0.3013, 0.3581, 0.1082], ["Ta", 0.6079, 0.1594, 0.6267], ["O", 0.0312, 0.8205, 0.8958], ["Mg", 0.0177, 0.8227, 0.7197], ["Ta", 0.3187, 0.6652, 0.2013], ["O", 0.217, 0.7687, 0.3038], ["O", 0.0644, 0.1416, 0.5769], ["O", 0.3477, 0.4154, 0.7897], ["O", 0.8092, 0.4481, 0.4005], ["O", 0.4027, 0.4337, 0.5691], ["O", 0.6205, 0.3269, 0.6056], ["O", 0.7956, 0.2968, 0.2225], ["Ta", 0.4148, 0.4523, 0.4093], ["O", 0.9354, 0.9869, 0.7739], ["O", 0.5813, 0.5381, 0.683], ["Mg", 0.2891, 0.3111, 0.6598], ["O", 0.9774, 0.6912, 0.2933], ["Ta", 0.6155, 0.3253, 0.0034], ["O", 0.5179, 0.451, 0.9182], ["O", 0.5056, 0.0223, 0.1135], ["O", 0.4121, 0.9758, 0.8937], ["O", 0.4264, 0.1562, 0.3098], ["O", 0.2931, 0.2047, 0.5141], ["Ta", 0.091, 0.0992, 0.7542], ["Mg", 0.3945, 0.8459, 0.7876], ["Ta", 0.082, 0.8184, 0.2258], ["Mg", 0.6032, 0.1706, 0.2894], ["O", 0.5788, 0.4261, 0.3755], ["Mg", 0.4058, 0.2151, 0.1389], ["O", 0.4049, 0.5976, 0.0745], ["O", 0.4033, 0.6057, 0.3422], ["O", 0.3962, 0.8212, 0.1551], ["O", 0.4847, 0.2245, 0.9718], ["O", 0.7782, 0.8138, 0.7391], ["O", 0.857, 0.3592, 0.9615], ["Mg", 0.3421, 0.4624, 0.9646], ["O", 0.5689, 0.3013, 0.1771], ["Ta", 0.54, 0.8992, 0.2207], ["O", 0.971, 0.2106, 0.8049], ["O", 0.0392, 0.9306, 0.3351]]}, "structure_after_r2scan": {"lattice_angstrom": [[11.395, -0.097, 0.264], [-0.097, 11.249, -0.055], [0.264, -0.055, 11.118]], "sites_fractional": [["O", 0.9049, 0.0604, 0.4392], ["O", 0.0927, 0.294, 0.0501], ["O", 0.6429, 0.6688, 0.8792], ["O", 0.8596, 0.4137, 0.644], ["O", 0.1969, 0.5455, 0.2143], ["O", 0.8009, 0.5717, 0.2426], ["Ta", 0.1634, 0.3791, 0.2009], ["Ta", 0.0055, 0.4488, 0.9825], ["Ta", 0.8454, 0.3114, 0.7825], ["O", 0.6932, 0.1818, 0.0153], ["Ta", 0.9451, 0.945, 0.9751], ["O", 0.1751, 0.7278, 0.075], ["O", 0.2315, 0.1918, 0.7699], ["Ta", 0.1247, 0.1235, 0.0976], ["Ta", 0.5259, 0.3901, 0.7629], ["O", 0.2692, 0.7434, 0.8379], ["Mg", 0.5681, 0.0627, 0.9564], ["O", 0.1542, 0.9541, 0.1233], ["O", 0.982, 0.4394, 0.8075], ["O", 0.7121, 0.9826, 0.5882], ["Mg", 0.8418, 0.2101, 0.0865], ["Mg", 0.8004, 0.7489, 0.217], ["Ta", 0.0622, 0.9879, 0.4916], ["O", 0.061, 0.3966, 0.3626], ["O", 0.9974, 0.4543, 0.1652], ["O", 0.1695, 0.5112, 0.9385], ["Ta", 0.7012, 0.4289, 0.259], ["O", 0.4831, 0.2181, 0.7407], ["O", 0.632, 0.7641, 0.167], ["O", 0.1447, 0.1992, 0.2498], ["Mg", 0.8668, 0.7344, 0.4944], ["O", 0.6827, 0.0093, 0.2628], ["O", 0.982, 0.8496, 0.5505], ["O", 0.7818, 0.8353, 0.3825], ["Ta", 0.7581, 0.9979, 0.4198], ["O", 0.0907, 0.0501, 0.919], ["Mg", 0.5813, 0.6241, 0.0359], ["O", 0.1343, 0.4032, 0.6034], ["O", 0.6215, 0.0411, 0.7884], ["Mg", 0.1499, 0.2784, 0.4571], ["O", 0.2828, 0.1278, 0.045], ["O", 0.0675, 0.6453, 0.7294], ["O", 0.78, 0.1696, 0.7039], ["Ta", 0.9485, 0.5189, 0.3313], ["Ta", 0.3734, 0.0737, 0.4513], ["Mg", 0.7112, 0.4653, 0.5502], ["Mg", 0.3351, 0.9541, 0.0556], ["O", 0.9503, 0.0816, 0.0899], ["O", 0.6836, 0.3453, 0.8426], ["O", 0.4716, 0.0539, 0.5823], ["Ta", 0.7741, 0.9759, 0.7541], ["O", 0.6671, 0.4795, 0.0967], ["Ta", 0.1373, 0.6824, 0.914], ["Ta", 0.0172, 0.5064, 0.6461], ["O", 0.472, 0.9251, 0.3729], ["O", 0.929, 0.8418, 0.1106], ["O", 0.2267, 0.9937, 0.4375], ["O", 0.7871, 0.9587, 0.9362], ["O", 0.2849, 0.3655, 0.3378], ["O", 0.5209, 0.7835, 0.6877], ["O", 0.1427, 0.9579, 0.6637], ["O", 0.9711, 0.6056, 0.9824], ["Ta", 0.6451, 0.6913, 0.7164], ["Mg", 0.3627, 0.1491, 0.8692], ["O", 0.6551, 0.1444, 0.4541], ["O", 0.7477, 0.6381, 0.5783], ["O", 0.9752, 0.5822, 0.498], ["O", 0.3035, 0.3633, 0.1065], ["Ta", 0.6092, 0.1473, 0.6318], ["O", 0.0331, 0.818, 0.892], ["Mg", 0.0311, 0.8249, 0.7132], ["Ta", 0.3142, 0.6694, 0.1957], ["O", 0.2085, 0.7699, 0.2995], ["O", 0.0692, 0.1443, 0.5691], ["O", 0.3632, 0.4103, 0.7904], ["O", 0.8167, 0.4326, 0.3994], ["O", 0.3792, 0.4541, 0.5513], ["O", 0.6236, 0.3181, 0.612], ["O", 0.7669, 0.2815, 0.2293], ["Ta", 0.4124, 0.4526, 0.3952], ["O", 0.941, 0.987, 0.7694], ["O", 0.5791, 0.5283, 0.6823], ["Mg", 0.2861, 0.3286, 0.6587], ["O", 0.9749, 0.6917, 0.292], ["Ta", 0.6085, 0.3259, 0.018], ["O", 0.5205, 0.4492, 0.9317], ["O", 0.5038, 0.0212, 0.1171], ["O", 0.407, 0.9815, 0.8948], ["O", 0.4313, 0.1544, 0.3144], ["O", 0.3009, 0.2105, 0.5196], ["Ta", 0.0965, 0.1034, 0.7476], ["Mg", 0.3957, 0.854, 0.7816], ["Ta", 0.0791, 0.8167, 0.2188], ["Mg", 0.6097, 0.1713, 0.282], ["O", 0.5844, 0.4434, 0.3899], ["Mg", 0.3954, 0.2216, 0.1511], ["O", 0.4018, 0.6054, 0.0637], ["O", 0.3978, 0.6038, 0.3274], ["O", 0.3956, 0.8238, 0.1584], ["O", 0.479, 0.2267, 0.981], ["O", 0.777, 0.8132, 0.7309], ["O", 0.8683, 0.341, 0.9682], ["Mg", 0.3425, 0.466, 0.9632], ["O", 0.5512, 0.3156, 0.1918], ["Ta", 0.5412, 0.899, 0.2217], ["O", 0.9782, 0.2159, 0.7916], ["O", 0.04, 0.9348, 0.3273]]}, "run_times": ["r²SCAN and HSE06 on the channel's crystal in our DFT code (8 atoms): 26 s on 16 vCPUs (Intel Xeon).", "melt, quench and vibrations of the glass with PET-MAD, 6 runs (107 atoms): 2,184 to 2,443 s each on 4 vCPUs (AMD EPYC).", "r²SCAN relaxation of the glass in our DFT code, 6 runs (107 atoms): 145 to 549 s each on 16 vCPUs (AMD EPYC, Intel Xeon).", "levels of the glass in our DFT code, once with HSE06 and twice with dielectric-dependent PBE0, 6 runs (107 atoms): 219 to 254 s each on 16 vCPUs (AMD EPYC).", "melt and quench of the insulator on the channel with PET-MAD, 10 runs (220 atoms): 977 to 1,294 s each on 16 vCPUs (AMD EPYC).", "r²SCAN relaxation of the stack in our DFT code, 10 runs (220 atoms): 113 to 414 s each on 16 vCPUs (AMD EPYC, Intel Xeon)."]}